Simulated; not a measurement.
{"formula": "Rb2K2CdAs2", "space_group": "R-3m", "property": "relaxed structure and formation energy", "method": {"name": "r²SCAN+rVV10", "program": "dft"}, "notes": ["A learned potential took the relaxation's first steps, and DFT finished it. No distortion of lower symmetry was looked for, except any that an order of spins or orbitals brings, so the crystal may be unstable against one.", "The hull is built from a list of measured and predicted phases of these elements, in the same method. Most of those were relaxed by a learned potential and then loosely by DFT, which in a few left the potential's cell as it was.", "The formation energy is relative to bcc Rb, bcc K, hcp Cd and grey As.", "Our list of phases has no other structure of this formula, so none was compared."], "caution": "Some of these results are doubtful; see the notes after them.", "values": {"formation_energy_eV_per_atom": -0.517, "energy_above_hull_meV_per_atom": 6, "cohesive_energy_eV_per_atom": 2.08, "band_gap_eV": 0.86, "gap_is_direct": false, "least_direct_gap_eV": 1.04, "density_g_per_cm3": 3.05, "volume_Å3_per_atom": 39.72, "magnetic_order": "none", "dimensions_of_bonding": 3, "is_polar": false, "nearest_neighbours_Å": {"Cd–As": 2.48, "K–As": 3.25, "Rb–As": 3.54}, "neighbours": {"Rb": "3 As at 3.54 Å [RbAs₃, with angles of 113°]", "K": "4 As (1 at 3.25 and 3 at 3.55 Å) [KAs₄ tetrahedron, angles 106 to 113°]", "Cd": "2 As at 2.48 Å (180° apart)", "As": "1 Cd at 2.48 Å, 4 K (1 at 3.25 and 3 at 3.55 Å) and 3 Rb at 3.54 Å [AsCdK₄Rb₃ cube]"}, "shortest_distances_of_other_pairs_Å": {"Rb–Cd": 3.76, "Rb–K": 3.9}, "lowest_mixture_of_other_formulas": [{"formula": "K4CdAs2", "space_group": "R-3m", "share_of_atoms": 0.5, "formation_energy_eV_per_atom": -0.532, "structure_is_from": "the Materials Project"}, {"formula": "Rb4CdAs2", "space_group": "R-3m", "share_of_atoms": 0.5, "formation_energy_eV_per_atom": -0.515, "structure_is_by_analogy": true}], "energy_above_that_mixture_meV_per_atom": 6}, "structure": {"cell": {"a": 5.922, "c": 27.468}, "sites": [["Rb", "6c", 0, 0, 0.3899], ["K", "6c", 0, 0, 0.2085], ["Cd", "3a", 0, 0, 0], ["As", "6c", 0, 0, 0.0903]], "relaxed_in": "r²SCAN+rVV10", "before_relaxation": {"source": "a calculated one, made by putting other elements into a structure from the Materials Project or the Crystallography Open Database and relaxing it with the learned potential PET-OMat", "space_group": "R-3m", "cell": {"a": 6.034, "c": 27.864}, "sites": [["Rb", "6c", 0, 0, 0.3915], ["K", "6c", 0, 0, 0.209], ["Cd", "3a", 0, 0, 0], ["As", "6c", 0, 0, 0.0906]]}}, "notes_on_the_results": {"notes": ["No moments survive from a start with parallel spins.", "The band gap is indirect, from the zone-boundary point k = (0, 0.5, 1) to Γ. The least direct gap lies at Γ. Here k is in the reciprocal axes of the conventional cell.", "At its size, the gap in r²SCAN+rVV10 is typically 20 to 40% too narrow, by our tests, and can be under half the real one."], "on_the_method": {"known_error": "On compounds with a large volume per atom in our tests, it missed measured formation enthalpies by 0.06 eV per atom and volumes by 1.7% on average. Its competing phases and elements may have used any of our builds. Put on one zero, their energies agreed within 0.13 meV per atom in nine of ten, but about one magnetic run in fifty ended in another state."}}, "run_times": {"relaxation_and_ground_state": ["The learned potential PET-MAD, first guess at the structure, which DFT may not use (7 atoms): 9 s on 4 vCPUs (AMD EPYC).", "r²SCAN+rVV10 single point, 2 runs (7 atoms): 11 s (32 k-points, spin-polarised) and 12 s (200 k-points) on 4 vCPUs (Intel Xeon).", "r²SCAN+rVV10 relaxation, 2 runs (7 atoms): 7 s (108 k-points, 5 steps) and 7 s (196 k-points, 2 steps) on 16 vCPUs (Intel Xeon).", "r²SCAN+rVV10 single point with band energies (7 atoms, 108 k-points, bands at 69 k-points): 8 s on 16 vCPUs (Intel Xeon).", "r²SCAN+rVV10 single point with band energies (7 atoms, 108 k-points, bands at 8 k-points): 14 s on 4 vCPUs (Intel Xeon).", "Together these used 8.9 vCPU-minutes."]}}